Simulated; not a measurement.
{"film": "RuSi", "face": "CsCl-type RuSi(110)", "precursor": "[RuCl2(CO)3]2", "co_reactants": ["SiH4", "H2"], "about": "A calculated cycle of thermal atomic layer deposition (ALD), in growth on one face of the film itself, so it says nothing of nucleation on another material. Its values are calculated, and use a measurement only where they say so. The precursor and the process may never have been tried, and volatility wasn't calculated. * marks an adsorbed species, (g) a gas and (s) a solid. Formulas show which atoms are joined, and no multiple bonds.", "caveat": "In rev-vdW-DF2's tests of this slab with Cl, CO and an adatom, a finer k-mesh than the energies' moved an energy of adsorption by up to 0.03 eV (1.5%), a wider cell (where the site was the same) by 0.02 eV (1.1%), and more held layers by 0.04 eV (2.2%), where the percentages are of those energies' mean size. The film is taken to be this form of the crystal, though it may grow in another, or be amorphous.", "series": ["Thermal ALD on CsCl-type RuSi(110) with SiH4 and then H2, in which the metal's precursor changes", "Thermal ALD on CsCl-type RuSi(110) from [RuCl2(CO)3]2, in which the co-reactant changes", "Thermal ALD from [RuCl2(CO)3]2 and SiH4 and then H2, in which the film or its face changes"], "conditions": "[RuCl2(CO)3]2 at 10 Pa for 2 s, then SiH4 at 100 Pa for 10 s, then H2 at 100 Pa for 10 s, each followed by 5 s in vacuum. Single RuCl2(CO)3 units are in equilibrium with larger molecules, which are taken to land as such units with no barrier.", "method": {"slab": "The slab was cut from the crystal at rev-vdW-DF2's lattice (a = 2.931 Å), and is 6.3 Å thick, with its lowest 50% of atoms held and Ru and Si outermost. In rev-vdW-DF2 it had the lowest surface energy of 8 endings of 5 low-index faces that aren't polar, each in its smallest cell, at chemical potentials midway between those of the film's equilibria with its two neighbouring solids.", "dft": "Plane-wave PAW DFT in our DFT code. Each adsorbed fragment and each step was calculated alone on a slab about 11 to 14 Å wide. Learned potentials proposed poses and paths, and rev-vdW-DF2 gave the structures and the adsorbates' harmonic vibrations. r²SCAN+rVV10, optB88-vdW and RPBE are single points on those. optB88-vdW is close kin to rev-vdW-DF2, so their agreement shows little. RPBE has no dispersion, and can leave a molecule unbound on those structures, which acts as a false barrier to its landing, so its kinetics means little for bulky precursors.", "network": "The steps were listed by rule: the loss of each ligand, the scissions of small fragments, chosen transfers of H and of ligands, and the ways to volatile products. A step outside that list may be faster. A metal complex or silane that any of our cycles doses is taken only in the pose in which it lands, even where a step makes it on the face. Some have a form that is lower by 0.2 to about 2 eV, so such a step can be far too slow. No step here joins C* to C2*, which can matter. ", "rates": "Harmonic transition-state theory, on the adsorbates' own modes less a saddle's lowest, with those under 50 cm⁻¹ raised to that, and ideal gases with their full entropy. There's no tunnelling, and equivalent paths count once. Diffusion and a molecule's landing in its adsorbed state are assumed to have no barrier. An atom joins or leaves a solid, with no barrier, as a bare adatom. On a flat face a lone one usually lies well above the solid, so the last ligand may leave more easily at a real step or island. A metal atom can also do so with one of the face's O, as at a kink, and in a further run with one halogen. Either can give etching, which may or may not be real. Where DFT's layers of a compound film's own elements, or of Al or Zn, gather into islands, atoms also pass straight between those and the solids, which can speed etching as well as growth, though a step's values are a lone adatom's. Other atoms first have to leave theirs.", "simulation": "Our own mean-field rate equations, with 15 sites a nm² and nothing fitted to measurements, ran from the clean face for up to 100 cycles. Residues can go on building up for thousands, so even a growth that isn't marked as still changing may later fall, or stop. By-products never return, one with a metal, Si or B but no C or H leaves no faster than its vapour pressure in that functional allows (where it isn't also a reactant, and the calculated solids and 100 Pa of O2 can make it up; RPBE's is often many powers of ten above the others', and can give false etching), and the face keeps its structure. In a cycle, residues stay on top and block the face, and a solid that their chemical potentials favour is only noted. The precursor was also run by itself, on the steps that all its cycles on this face share, and once more with its metal's carbides, nitrides, oxides and phosphides free to grow and one atomic layer of the film within reach. Any carbon of its own can also become graphite, with no barrier, in a third such run, and in no other. In those three its own O, and its N except on a nitride, are crowded as its other fragments are. No other solid has a surface of its own, so the model can miss the growth of an oxide that ends a real window. The cycles ended sooner only where they repeated exactly, or were very slow to integrate. Any others are marked as still changing if their deposit varied by over 5% plus 0.005 atoms a nm² in the last 30, unless they swing. A swing's mean can depend on the time steps. The metal and each calculated compound of the film's two elements can grow, with no barrier to nucleation or to mixing, though a bare metal atom reaches a compound only through its pure solid, and one atomic layer of the earlier film can react in each cycle, or in the whole of a reactant's run by itself. Many windows rest on that depth. Si or B that nothing takes up stays adsorbed, so its dose limits itself by assumption. Bare foreign adatoms that are under 1e-20 a site name no solid, unless the face also holds islands of them, or bare carbon chains. A gas whose solids weren't calculated is assumed to have another halide's vapour pressure: RuCl3 takes RuI3's. In rev-vdW-DF2 at 300 °C, 37 pairs of one metal's like chlorides, bromides and iodides, of which at least one was under 100 Pa, differed by a mean 0.8 powers of ten (6% of the free energy of vaporisation), and Mo's and Rh's fluorides by up to 4.", "crowding": "A fragment's binding weakens as in DFT's layers of it, or of one with the same two or more atoms other than H, and steeply beyond the densest, which a small cell can make too sharp for a large ligand. Any other, and NH3, is raised by the layer's spreading pressure times its van der Waals footprint, and if it's volatile by at most its binding. Any attraction in DFT's layers is left out, unless single atoms gather into islands. A gas with a calculated vapour pressure counts as volatile above 1e-4 Pa, a sharp switch that can itself start or stop the growth. Only this cycle's own layers lend their curves, so another cycle on this face may crowd the same fragment differently. A molecule that may lie on top of the layer takes almost no room, so one that evaporates slowly can pile up past a layer. A metal complex's saddle is raised as its reactants are, and any other by the mean of its two sides. There are no hydrogen bonds between unlike species, so NH3 and H2O are hindered too much. In 5678 of our rev-vdW-DF2 calculations of a fragment or a saddle in a layer of another, made after this rule was chosen, the mean rise was 0.52 eV, and 0.80 eV by this rule, whose mean error was 0.50 eV (77% of the rises' mean size). 40% of those layers were of O, CO, Cl or F, and 75% on pure metals. A full layer can jam, since a step's products need their whole size in it, which can give a false lack of growth. Growth can be very sensitive to those sizes: making one residue 7% smaller cut one cycle's a hundredfold, and giving fragments that differ only in H their own sizes, in place of one, moved some onsets by over 200 K, in several functionals alike. The model also assumes that H crowds only H, that bare metal atoms crowd only each other, that a co-reactant's own O, N, halogen, Si, B, Al or Zn species crowd only each other (but for O beside a halide or oxide precursor), and that all the rest crowd each other. In DFT's layers those groups do crowd each other. The assumption stands in for a real layer's defects and for reactions on top of it, so the groups' amounts can add up to more than a real face holds. One further run has a single group."}, "checks_against_measurements": ["This model missed our pass mark against published processes (70% of each outcome right, and temperatures within 50 K, better than guessing their median and 75% in order). So did an earlier version, whose cases guided its changes. It ran at its own doses, on flat faces, and is fitted to no case, but wasn't built blind to any. Growth counted, self-limited or not, at any temperature that the paper tried, unless one foreign solid stayed favoured. The figures are rev-vdW-DF2's. Its new cases are too few for a pass. Of 6 processes that grew the metal, it grew it in 3, but all of those are just old cases with one more dose. In 6 that grew an oxide or a nitride, it grew no metal, but nothing else either. For 7 precursors, its temperatures of decomposition were a mean 219 K from the published ones (42% of the absolute temperature; +162 K with its sign), or 120 K (23%; +40 K) if their carbon can become graphite, against 85 K for guessing their median. Many of the published ones are only upper bounds, and one is disputed. On the old cases, which are no test of the changes, it grew the metal in 19 of the 24 that did (RPBE in 4, and rev-vdW-DF2 in 2 if every adsorbate crowds every other), and wrongly in 3 of the 11 that didn't. It was off by 78 K (16%; +58 K) in 18 lowest reported temperatures of growth, against 47 K for guessing, and by 267 K (50%; +255 K) in 8 of decomposition, or 126 K (24%; +37 K) with graphite, against 86 K. Temperatures outside 50 to 650 °C count as those ends, and without graphite 9 of the 15 precursors didn't decompose below 650 °C. Most of the processes that grew the metal burn the ligands of Ru, Rh or Ir, and none confirms the model's growth from a chloride, or of a silicide or an aluminide.", "Against the tabulated enthalpies of 26 whole reactions of 12 precursors (halides, carbonyls and RuO₄), for each molecule of precursor, the mean absolute error was 1.57 eV (47% of the mean size) in rev-vdW-DF2, 1.59 (47%) in r²SCAN+rVV10, 1.94 (57%) in optB88-vdW and 1.76 (52%) in RPBE. Every one was too far uphill in every method, so the methods' spread doesn't show this error. VASP repeated three of them in all but RPBE, and was a further 0.05 to 0.36 eV uphill (2% to 13% of the error). In rev-vdW-DF2, 93 differences between them of over 0.3 eV (5.1 on average) were 15% off, and 95% had the right sign. So rev-vdW-DF2 missed our pass mark (0.5 eV and 15%). For 3 that burn two precursors' ligands, the mean absolute error was 5.53 eV (8.9% of the mean size) in rev-vdW-DF2, 4.46 (7.1%) in r²SCAN+rVV10, 5.67 (9.1%) in optB88-vdW and 4.88 (7.8%) in RPBE. So rev-vdW-DF2 missed our pass mark (the same).", "Against 15 barriers of small molecules on Ru, Rh, Ir and NiAl, derived from measurements (three are those of functionals that match molecular beams, one of them RPBE), the mean absolute error was 0.41 eV (46% of the mean size) in rev-vdW-DF2, 0.50 (55%) in r²SCAN+rVV10, 0.35 (39%) in optB88-vdW and 0.16 (18%) in RPBE. On average rev-vdW-DF2 put the 7 from the gas 0.56 eV (77%) too low, the 5 splittings on the surface 0.29 eV (31%) too low and the 3 recombinations 0.28 eV (22%) too high. In rev-vdW-DF2, 29 differences between them of over 0.2 eV (0.87 on average) were 58% off, and 86% had the right sign. So rev-vdW-DF2 missed our pass mark (0.2 eV and 25%, with differences under 50% off and 85% right in sign). RPBE met it. Trends between faces are barely tested. No measured case had a halogen, a precursor or a large ligand, or was on Mo or a silicide.", "Against 9 binding energies of H, O and small molecules on Ru, Rh and Ir, derived from measurements, the mean absolute error was 0.33 eV (29% of the mean size) in rev-vdW-DF2, 0.49 (43%) in r²SCAN+rVV10, 0.33 (29%) in optB88-vdW and 0.29 (25%) in RPBE. In rev-vdW-DF2, all of them were too strong. RPBE's error is mostly that of NH₃ and two alkanes, which it binds too weakly or not at all. In rev-vdW-DF2, 7 differences between them of over 0.2 eV (0.61 on average) were 25% off, and 100% had the right sign. So rev-vdW-DF2 missed our pass mark (0.2 eV and 25%, with differences under 50% off and 85% right in sign). Trends between faces are barely tested. No measured case had a halogen, a precursor or a large ligand, or was on Mo or a compound."], "this_network": {"fragments": 63, "steps": {"with a saddle": 98, "with no saddle on their lowest proposed path": 2, "with an estimated top": 2, "dropped, since a fragment of theirs falls apart by itself": 1}, "layers": 16}, "how_steps_are_given": "Each functional's list is the reaction energy and the barrier (electronic, in eV), and log10 of the rate constant per second at 200, 300 and 400 °C. All are for the bare face, and count from reactants that lie apart, so crowding changes them. A rate is the constant times each reactant's coverage, and a landing's is for one site at its dose's pressure. The bonds and the prefactor are rev-vdW-DF2's, and the prefactor goes with the electronic barrier at 300 °C. The lists of fastest steps rank only scissions, chosen transfers and desorption, and not additions or most other reverse steps, which may be faster.", "cycle": {"simulation": "rev-vdW-DF2's at 225 °C", "outcome": "self-limited growth, off the film's composition; a dose converts or removes nearly all of the main solid within reach, so the amounts may depend on that assumed depth", "its last cycle's balance for each Ru atom, to two figures, without traces but with side reactions, which an endless supply of gas can make huge": "0.25 [RuCl2(CO)3]2(g) + 0.5 RuCl2(CO)3(g) + 2.4 SiH4(g) → 0.5 Ru2Si3(s) + 0.15 SiHCl3(g) + 0.2 SiH2Cl2(g) + 0.55 SiCl2(g) + 3 CO(g) + 4.5 H2(g)", "route": "One closed route along that cycle's net flows, for one unit of Ru2Si3. Others run beside it, so its net reaction needn't be the balance. On balance this route takes up no H2.", "net": {"reaction": "[RuCl2(CO)3]2(g) + 5 SiH4(g) → Ru2Si3(s) + 2 SiCl2(g) + 6 CO(g) + 10 H2(g)", "electronic energy, and free energy at 200, 300 and 400 °C with each gas at 1 bar, in eV": {"rev-vdW-DF2": [2.33, -5.92, -7.47, -9.03], "r²SCAN+rVV10": [3.45, -4.8, -6.35, -7.91], "optB88-vdW": [2.92, -5.34, -6.89, -8.44], "RPBE": [2.13, -6.12, -7.67, -9.23]}, "agreement": "The functionals agree on the sign at 300 °C, where they differ by up to 1.32 eV, or 19% of its mean size.", "by_other_methods": {"about": "Enthalpy at 298 K, partly from measurement. The gases and the solid's free atoms are in each method, in Gaussians, with rev-vdW-DF2's vibrations. The atoms condense by their elements' measured enthalpies of sublimation (CRC Handbook, 2000), and a compound forms from its elements in rev-vdW-DF2. It has no spin–orbit coupling, whose lowering of a heavy atom would put deposition further downhill. No rate or simulation uses it. Against the tabulated enthalpies of 12 reductions of gaseous halides and oxides by H₂, the mean absolute error was 0.46 eV (20% of the mean size) in ωB97M-V, 0.55 (23%) in ωB97M(2) and 0.35 (15%) in CCSD(T). So ωB97M-V missed our pass mark (0.5 eV and 15%). On the 26 reactions by which the slabs' methods were checked, the mean absolute error was 0.72 eV (21% of the mean size) in ωB97M-V, 0.85 (25%) in ωB97M(2) and 0.32 (9.4%) in CCSD(T). On the 3 that burn ligands, the mean absolute error was 1.68 eV (2.7% of the mean size) in ωB97M-V, 1.68 (2.7%) in ωB97M(2) and 0.32 (2.1%) in CCSD(T) (on the 1 that gave a value). No scored case had Rh or Ir.", "enthalpy_at_25_°C_eV": {"CCSD(T)": 0.25, "ωB97M-V": -0.26, "ωB97M(2)": 1.4}}}, "doses": [{"dose": "[RuCl2(CO)3]2", "sum": "[RuCl2(CO)3]2(g) + 4 Si* → 2 RuSi(s) + 2 SiCl2(g) + 6 CO(g)", "steps": [{"step": "[RuCl2(CO)3]2(g) → 2 RuCl2(CO)3*", "rev-vdW-DF2": [-4.43, 0.0, 3.6, 3.4, 2.5], "r²SCAN+rVV10": [-4.64, 0.0, 3.6, 3.5, 3.3], "optB88-vdW": [-4.23, 0.0, 3.6, 3.5, 2.9], "RPBE": [-1.19, 0.0, 0.7, -1.3, -2.7]}, {"step": "RuCl2(CO)3* → RuCl(CO)3* + Cl*", "times": "2", "rev-vdW-DF2": [-0.16, 0.28, 10.1, 10.6, 11.0], "r²SCAN+rVV10": [-0.17, 0.27, 10.2, 10.7, 11.0], "optB88-vdW": [-0.14, 0.28, 10.1, 10.6, 10.9], "RPBE": [-0.24, 0.19, 11.0, 11.4, 11.6], "bonds_at_the_saddle": "Ru–Cl 3.28 Å", "log10_prefactor": 13.0}, {"step": "RuCl(CO)3* → RuCl(CO)2* + CO*", "times": "2", "rev-vdW-DF2": [-0.46, 0.22, 10.6, 11.0, 11.3], "r²SCAN+rVV10": [-0.52, 0.28, 10.0, 10.5, 10.9], "optB88-vdW": [-0.43, 0.22, 10.7, 11.1, 11.4], "RPBE": [-0.65, 0.15, 11.4, 11.7, 11.9], "bonds_at_the_saddle": "Ru–C 3.30 Å", "log10_prefactor": 13.0}, {"step": "RuCl(CO)2* → RuCl(CO)* + CO*", "times": "2", "rev-vdW-DF2": [-0.05, 4.3, 5.7, 6.7], "r²SCAN+rVV10": [-0.1, 0.9, 3.1, 4.7, 5.9], "optB88-vdW": [-0.07, 0.77, 4.5, 5.9, 6.9], "RPBE": [-0.12, 0.92, 2.9, 4.6, 5.8], "bonds_at_the_saddle": "Ru–C 2.48 Å", "log10_prefactor": 12.7}, {"step": "RuCl(CO)* → RuCl* + CO*", "times": "2", "rev-vdW-DF2": [0.25, 0.8, 3.9, 5.4, 6.4], "r²SCAN+rVV10": [0.33, 0.88, 3.1, 4.7, 5.8], "optB88-vdW": [0.24, 0.83, 3.6, 5.1, 6.1], "RPBE": [0.09, 0.98, 2.0, 3.8, 5.1], "bonds_at_the_saddle": "Ru–C 2.41 Å", "log10_prefactor": 12.4}, {"step": "RuCl* → Ru* + Cl*", "times": "2", "rev-vdW-DF2": [0.81, 0.86, 3.4, 5.0, 6.1], "r²SCAN+rVV10": [0.69, 0.73, 4.7, 6.1, 7.0], "optB88-vdW": [0.83, 0.86, 3.4, 5.0, 6.1], "RPBE": [0.95, 0.96, 2.3, 4.1, 5.4], "bonds_at_the_saddle": "Ru–Cl 4.24 Å", "log10_prefactor": 12.5}, {"step": "CO* → CO(g)", "times": "6", "rev-vdW-DF2": [1.77, 1.77, -2.3, 0.8, 3.0], "r²SCAN+rVV10": [1.87, 1.87, -3.4, -0.1, 2.2], "optB88-vdW": [1.72, 1.72, -1.7, 1.3, 3.4], "RPBE": [1.4, 1.4, 1.7, 4.1, 5.7], "log10_prefactor": 16.4}, {"step": "Ru* → Ru(s)", "times": "2", "reaction_energy_eV": {"rev-vdW-DF2": -1.86, "r²SCAN+rVV10": -1.65, "optB88-vdW": -1.77, "RPBE": -1.63}}, {"step": "2/3 Ru(s) + Si* → 1/3 Ru2Si3(s)", "times": "3", "reaction_energy_eV": {"rev-vdW-DF2": -1.12, "r²SCAN+rVV10": -1.31, "optB88-vdW": -1.09, "RPBE": -1.26}}, {"step": "Ru2Si3(s) → 2 RuSi(s) + Si*", "reaction_energy_eV": {"rev-vdW-DF2": 0.74, "r²SCAN+rVV10": 0.75, "optB88-vdW": 0.87, "RPBE": 0.83}}, {"step": "Cl* + Si* → SiCl*", "times": "2", "rev-vdW-DF2": [-0.71, 0.11, 11.0, 11.2, 11.4], "r²SCAN+rVV10": [-0.86, 0.13, 10.8, 11.1, 11.2], "optB88-vdW": [-0.72, 0.08, 11.3, 11.5, 11.6], "RPBE": [-1.0, 0.05, 11.7, 11.8, 11.8], "bonds_at_the_saddle": "Si–Cl 2.49 Å", "log10_prefactor": 12.2}, {"step": "SiCl* + Cl* → SiCl2*", "times": "2", "rev-vdW-DF2": [-0.42, 0.13, 10.8, 11.0, 11.2], "r²SCAN+rVV10": [-0.42, 0.17, 10.4, 10.7, 10.9], "optB88-vdW": [-0.49, 0.09, 11.2, 11.4, 11.5], "RPBE": [-0.52, 0.13, 10.8, 11.0, 11.2], "bonds_at_the_saddle": "Si–Cl 2.58 Å", "log10_prefactor": 12.2}, {"step": "SiCl2* → SiCl2(g)", "times": "2", "rev-vdW-DF2": [2.54, 2.54, -9.3, -4.8, -1.6], "r²SCAN+rVV10": [2.88, 2.88, -12.9, -7.7, -4.1], "optB88-vdW": [2.48, 2.48, -8.6, -4.2, -1.1], "RPBE": [1.82, 1.82, -1.5, 1.6, 3.8], "log10_prefactor": 17.6}]}, {"dose": "SiH4", "sum": "2 RuSi(s) + 5 SiH4(g) → Ru2Si3(s) + 10 H2(g) + 4 Si*", "steps": [{"step": "SiH4(g) → SiH4*", "times": "5", "rev-vdW-DF2": [-1.57, 0.0, 5.2, 5.1, 5.1], "r²SCAN+rVV10": [-1.78, 0.0, 5.2, 5.1, 5.1], "optB88-vdW": [-1.37, 0.0, 5.2, 5.1, 5.1], "RPBE": [-0.94, 0.0, 5.2, 5.1, 5.1]}, {"step": "SiH4* → SiH3* + H*, with no saddle by assumption", "times": "5", "note": "Many starts of SiH4* fell apart as they relaxed on the learned potential PET-MAD, so the simulation lets it split and rejoin with no saddle, beside any path that has one. DFT didn't test that.", "reaction_energy_eV": {"rev-vdW-DF2": 0.0, "r²SCAN+rVV10": 0.05, "optB88-vdW": -0.03, "RPBE": 0.03}}, {"step": "SiH3* → SiH2* + H*", "times": "5", "rev-vdW-DF2": [0.3, 0.61, 7.8, 8.9, 9.6], "r²SCAN+rVV10": [0.36, 0.72, 6.7, 7.9, 8.8], "optB88-vdW": [0.3, 0.64, 7.5, 8.6, 9.4], "RPBE": [0.33, 0.67, 7.2, 8.4, 9.2], "bonds_at_the_saddle": "Si–H 3.53 Å", "log10_prefactor": 14.2}, {"step": "SiH2* → SiH* + H*", "times": "5", "rev-vdW-DF2": [0.11, 0.44, 9.3, 10.0, 10.5], "r²SCAN+rVV10": [0.06, 0.43, 9.4, 10.1, 10.6], "optB88-vdW": [0.2, 0.55, 8.2, 9.1, 9.7], "RPBE": [0.21, 0.57, 8.0, 9.0, 9.6], "bonds_at_the_saddle": "Si–H 3.46 Å", "log10_prefactor": 13.9}, {"step": "SiH* → Si* + H*", "times": "5", "rev-vdW-DF2": [0.17, 0.42, 9.6, 10.3, 10.8], "r²SCAN+rVV10": [0.28, 0.58, 8.0, 9.0, 9.7], "optB88-vdW": [0.19, 0.46, 9.2, 9.9, 10.5], "RPBE": [0.26, 0.51, 8.6, 9.5, 10.1], "bonds_at_the_saddle": "Si–H 2.82 Å", "log10_prefactor": 14.0}, {"step": "2 RuSi(s) + Si* → Ru2Si3(s)", "reaction_energy_eV": {"rev-vdW-DF2": -0.74, "r²SCAN+rVV10": -0.75, "optB88-vdW": -0.87, "RPBE": -0.83}}, {"step": "2 H* → H2*", "times": "10", "rev-vdW-DF2": [0.1, 0.2, 10.9, 11.2, 11.5], "r²SCAN+rVV10": [0.07, 0.17, 11.2, 11.5, 11.7], "optB88-vdW": [0.12, 0.24, 10.4, 10.8, 11.2], "RPBE": [0.05, 0.16, 11.3, 11.6, 11.8], "bonds_at_the_saddle": "H–H 1.32 Å", "log10_prefactor": 12.9}, {"step": "H2* → H2(g)", "times": "10", "rev-vdW-DF2": [0.35, 0.35, 11.5, 12.1, 12.4], "r²SCAN+rVV10": [0.48, 0.48, 10.1, 10.9, 11.4], "optB88-vdW": [0.26, 0.26, 12.5, 12.8, 13.1], "RPBE": [0.13, 0.13, 13.0, 13.1, 13.1], "log10_prefactor": 15.1}]}]}, "competing_reactions": {"fastest_steps_of_each_reactant_and_ligand": {"RuCl2(CO)3*": [{"step": "RuCl2(CO)3* → RuCl(CO)3* + Cl*", "values": "as above"}, {"step": "RuCl2(CO)3* + Si* → RuCl(CO)3* + SiCl*", "rev-vdW-DF2": [-0.87, 0.4, 8.5, 9.2, 9.7], "r²SCAN+rVV10": [-1.03, 0.46, 7.8, 8.7, 9.3], "optB88-vdW": [-0.86, 0.37, 8.9, 9.5, 10.0], "RPBE": [-1.24, 0.41, 8.5, 9.2, 9.7], "bonds_at_the_saddle": "Ru–Cl 2.79 Å, Cl–Si 2.49 Å", "log10_prefactor": 12.8}, {"step": "RuCl2(CO)3* → RuCl2(CO)2* + CO*", "rev-vdW-DF2": [-0.83, 0.51, 7.1, 8.1, 8.8], "r²SCAN+rVV10": [-0.89, 0.48, 7.5, 8.4, 9.0], "optB88-vdW": [0.44, 7.8, 8.7, 9.3], "RPBE": [-0.83, 0.35, 8.8, 9.5, 9.9], "bonds_at_the_saddle": "Ru–C 2.57 Å", "log10_prefactor": 12.6}, {"step": "RuCl2(CO)3* → RuCl2(CO)3(g)", "rev-vdW-DF2": [3.15, 3.15, -14.6, -8.9, -4.9], "r²SCAN+rVV10": [3.37, 3.37, -17.0, -10.8, -6.5], "optB88-vdW": [3.1, 3.1, -14.0, -8.4, -4.5], "RPBE": [1.18, 1.18, 6.4, 8.4, 9.9], "log10_prefactor": 18.8}], "SiH4*": [{"step": "SiH4* → SiH3* + H*, with no saddle by assumption", "values": "as above"}, {"step": "SiH4* → SiH3* + H*", "rev-vdW-DF2": [0.0, 0.35, 10.1, 10.7, 11.2], "r²SCAN+rVV10": [0.05, 0.44, 9.2, 9.9, 10.5], "optB88-vdW": [-0.03, 0.36, 10.1, 10.7, 11.2], "RPBE": [0.03, 0.41, 9.6, 10.3, 10.8], "bonds_at_the_saddle": "Si–H 3.26 Å", "log10_prefactor": 13.9}, {"step": "SiH4* + Cl* → SiH3* + HCl*", "note": "Its lowest proposed path had no saddle. Any further barrier is the height of a pose on that path over the lowest one.", "rev-vdW-DF2": [0.74, 0.74, 6.0, 7.5, 8.6], "r²SCAN+rVV10": [0.8, 0.8, 5.4, 7.0, 8.2], "optB88-vdW": [0.69, 0.69, 6.5, 7.9, 8.9], "RPBE": [0.62, 0.62, 7.2, 8.5, 9.3], "log10_prefactor": 14.0}, {"step": "SiH4* → SiH4(g)", "rev-vdW-DF2": [1.57, 1.57, -0.4, 2.4, 4.4], "r²SCAN+rVV10": [1.78, 1.78, -2.7, 0.5, 2.8], "optB88-vdW": [1.37, 1.37, 1.7, 4.2, 5.9], "RPBE": [0.94, 0.94, 6.3, 7.9, 9.1], "log10_prefactor": 16.2}], "H2*": [{"step": "H2* → 2 H*", "rev-vdW-DF2": [-0.1, 0.09, 12.7, 12.8, 12.8], "r²SCAN+rVV10": [-0.07, 0.09, 12.7, 12.8, 12.8], "optB88-vdW": [-0.12, 0.12, 12.4, 12.5, 12.6], "RPBE": [-0.05, 0.1, 12.6, 12.7, 12.8], "bonds_at_the_saddle": "H–H 1.32 Å", "log10_prefactor": 13.6}, {"step": "H2* → H2(g)", "values": "as above"}, {"step": "H2* + Cl* → HCl* + H*", "rev-vdW-DF2": [0.63, 0.76, 5.2, 6.4, 7.3], "r²SCAN+rVV10": [0.67, 0.84, 4.4, 5.8, 6.8], "optB88-vdW": [0.6, 0.74, 5.4, 6.6, 7.5], "RPBE": [0.54, 0.72, 5.7, 6.8, 7.7], "bonds_at_the_saddle": "H–H 1.17 Å, H–Cl 1.51 Å", "log10_prefactor": 13.1}], "CO*": [{"step": "CO* → CO(g)", "values": "as above"}, {"step": "CO* → C* + O*", "rev-vdW-DF2": [0.97, 2.82, -17.4, -12.3, -8.6], "r²SCAN+rVV10": [0.8, 2.87, -17.9, -12.6, -9.0], "optB88-vdW": [0.95, 2.78, -16.9, -11.9, -8.3], "RPBE": [1.68, 3.33, -22.9, -16.8, -12.5], "bonds_at_the_saddle": "C–O 1.84 Å", "log10_prefactor": 12.5}]}, "the_precursor_alone": {"about": "One dose and purge of the precursor on the clean face at 400 °C, in rev-vdW-DF2's simulation.", "gases_given_off_less_taken_up_per_nm2": {"CO(g)": 130, "RuCl2(CO)3(g)": -44, "Cl2(g)": 25, "SiCl4(g)": 7.5, "[RuCl2(CO)3]2(g)": -0.31, "RuCl3(g)": 0.032}, "left_on_each_nm2": {"Cl*": 8.2}, "doubt": "For its gases to leave at 400 °C, the model's crowding has to weaken their binding: Cl2's by at least 1.1 eV. On a real face they may stay, or react in another way.", "one_of_its_routes": "RuCl2(CO)3(g) → Ru(s) + Cl2(g) + 3 CO(g)", "steps": [{"step": "RuCl2(CO)3(g) → RuCl2(CO)3*", "rev-vdW-DF2": [-3.15, 0.0, 1.3, 2.9, 3.6], "r²SCAN+rVV10": [-3.37, 0.0, 0.2, 2.0, 3.1], "optB88-vdW": [-3.1, 0.0, 0.9, 2.5, 3.5], "RPBE": [-1.18, 0.0, 3.7, 3.7, 3.6]}, {"step": "RuCl2(CO)3* → RuCl2(CO)2* + CO*", "values": "as above"}, {"step": "RuCl2(CO)2* → RuCl2(CO)* + CO*", "note": "In DFT further bonds parted beyond its top.", "rev-vdW-DF2": [0.02, 0.74, 5.3, 6.6, 7.6], "r²SCAN+rVV10": [-0.06, 4.7, 6.2, 7.2], "optB88-vdW": [0.02, 0.72, 5.5, 6.8, 7.7], "RPBE": [-0.31, 0.64, 6.2, 7.5, 8.3], "bonds_at_the_saddle": "Ru–C 2.99 Å", "log10_prefactor": 13.1}, {"step": "RuCl2(CO)* → RuCl2* + CO*", "rev-vdW-DF2": [-0.17, 0.99, 2.3, 4.1, 5.4], "r²SCAN+rVV10": [-0.16, 1.16, 0.5, 2.6, 4.1], "optB88-vdW": [-0.18, 0.99, 2.3, 4.1, 5.4], "RPBE": [-0.16, 1.12, 0.9, 2.9, 4.4], "bonds_at_the_saddle": "Ru–C 2.13 Å", "log10_prefactor": 12.8}, {"step": "RuCl2* → RuCl* + Cl*", "rev-vdW-DF2": [0.56, 3.4, 5.1, 6.3], "r²SCAN+rVV10": [0.65, 0.88, 3.9, 5.5, 6.7], "optB88-vdW": [0.55, 0.89, 3.7, 5.4, 6.6], "RPBE": [0.38, 0.87, 4.0, 5.6, 6.7], "bonds_at_the_saddle": "Ru–Cl 3.66 Å", "log10_prefactor": 13.2}, {"step": "RuCl* → Ru* + Cl*", "values": "as above"}, {"step": "CO* → CO(g)", "times": "3", "values": "as above"}, {"step": "2 Cl* → Cl2(g)", "note": "No minimum was found for Cl2*, whose pieces stand for it.", "rev-vdW-DF2": [3.25, 3.25, -19.3, -13.4, -9.3], "r²SCAN+rVV10": [3.52, 3.52, -22.2, -15.8, -11.3], "optB88-vdW": [3.24, 3.24, -19.2, -13.3, -9.2], "RPBE": [2.45, 2.45, -10.7, -6.3, -3.2], "log10_prefactor": 15.2}, {"step": "Ru* → Ru(s)", "values": "as above"}]}, "by_thermodynamics": {"about": "Each reactant's most favourable overall reaction by itself or with the film, whatever its rate, among the calculated solids and this network's gases, by rev-vdW-DF2's free energy at 300 °C.", "[RuCl2(CO)3]2": {"reaction": "4 RuSi(s) + [RuCl2(CO)3]2(g) → 3 SiO2(s) + 6 Ru(s) + 6 C(s) + SiCl4(g)", "electronic energy, and free energy at 200, 300 and 400 °C with each gas at 1 bar, in eV": {"rev-vdW-DF2": [-14.03, -12.64, -12.37, -12.09], "r²SCAN+rVV10": [-14.93, -13.54, -13.28, -12.99], "optB88-vdW": [-15.08, -13.7, -13.43, -13.15], "RPBE": [-10.57, -9.18, -8.91, -8.63]}, "agreement": "The functionals agree on the sign at 300 °C, where they differ by up to 4.52 eV, or 38% of its mean size."}, "SiH4": {"reaction": "2 RuSi(s) + SiH4(g) → Ru2Si3(s) + 2 H2(g)", "electronic energy, and free energy at 200, 300 and 400 °C with each gas at 1 bar, in eV": {"rev-vdW-DF2": [-0.82, -1.31, -1.4, -1.49], "r²SCAN+rVV10": [-0.67, -1.16, -1.25, -1.34], "optB88-vdW": [-0.82, -1.3, -1.39, -1.49], "RPBE": [-0.56, -1.05, -1.14, -1.23]}, "agreement": "The functionals agree on the sign at 300 °C, where they differ by up to 0.26 eV, or 20% of its mean size."}, "H2": "none"}, "decomposition_in_the_gas": {"method": "Single points in Gaussian bases in our DFT code, on PBE0-D3(BJ) structures, for the single steps that a search with the learned potential OrbMol-v2 found likeliest. Saddles have transition-state theory's rates, and bonds that break without one a ceiling, from rejoining at every collision. The rates are for 10 Pa of the vapour in 100 Pa of N2, and are forward ones alone, so less is lost where the products rejoin. Surfaces, chains and routes of several steps aren't counted, and can be far faster. Against 5 measured rates of silanes' and aluminium alkyls' eliminations at high pressure, the rates were off by a mean factor of 18.1 in ωB97M-V, 19.8 in PBE0-D3(BJ) and 86.0 in r²SCAN-D4. As free-energy barriers, in ωB97M-V, 8 differences between them of over 0.2 eV (0.68 on average) were 29% off, and 100% had the right sign. So ωB97M-V missed our pass mark (tenfold, with differences under 50% off and 85% right in sign). No transition metal's rate was checked, nor the slowing at low pressure. These rates aren't in the simulation.", "[RuCl2(CO)3]2": {"fastest_at_400_°C": "Ru2Cl4(CO)6 → Ru2Cl4(CO)5 + CO", "doubts": ["Some of these results are doubtful; see the notes after them."], "log10 of a ceiling on the calculated channels' forward rate per second at 200, 300 and 400 °C": {"ωB97M-V": [6.9, 6.8, 6.8], "PBE0-D3(BJ)": [6.9, 6.8, 6.4], "r²SCAN-D4": [6.8, 6.8, 6.2], "ωB97M(2)": [6.9, 6.8, 6.8], "CCSD(T)": [6.9, 6.8, 6.8]}, "note": "The rate also counts the bridged molecule's own channels, which fade as it splits, so it can fall with temperature.", "notes_on_the_results": {"doubts": ["The splitting of Ru2Cl4(CO)6 isn't counted as decomposition. In ωB97M-V, under 0.1% of the formula units in 10 Pa are single RuCl2(CO)3 at 100 °C, and 6.03% at 400 °C. The total lacks their reactions with each other, and the oligomers' own channels, but for a neutral ligand's loss."]}}, "SiH4": {"fastest_at_400_°C": "SiH4 → SiH2 + H2", "doubts": ["This molecule is one of the check's. At 837 °C and high pressure, ωB97M-V's rate for single molecules is 7.4 times too slow."], "log10 of the calculated channels' forward rate per second at 200, 300 and 400 °C": {"ωB97M-V": [-13.9, -9.4, -6.3], "PBE0-D3(BJ)": [-14.8, -10.2, -6.9], "r²SCAN-D4": [-15.2, -10.5, -7.2], "ωB97M(2)": [-14.9, -10.2, -7.0], "CCSD(T)": [-14.4, -9.8, -6.7]}}, "H2": {"fastest_at_400_°C": "H2 → 2 H", "log10 of a ceiling on the calculated channels' forward rate per second at 200, 300 and 400 °C": {"ωB97M-V": [-39.8, -31.6, -25.8], "PBE0-D3(BJ)": [-38.0, -30.1, -24.5], "r²SCAN-D4": [-39.4, -31.3, -25.6], "ωB97M(2)": [-39.8, -31.6, -25.8], "CCSD(T)": [-40.2, -31.9, -26.1]}}}}, "simulated_growth": {"about": "Simulated every 25 °C. Growth is the metal's atoms a nm² in the last cycle, and counts from 0.15. It's unlimited, as in chemical vapour deposition, if it's over 30 or if a dose of the precursor by itself still deposits over a quarter as much after 200 to 1,900 s of it, on the shared steps, which lack any traps or routes that this cycle's add. That deposit may then still be changing, by tenfold or more. What one reactant deposits otherwise is named at about that share, and etching is a net loss of the metal. Such rates assume an endless supply of gas. Self-limited growth needn't be saturated, since the cycle may clear the residues that stop a reactant by itself. A window is where growth is self-limited, the metal's share of the deposit is within 9 at.% of the film's, the precursor doesn't go on depositing with its residues, and no foreign solid is named. One is named only if it's favoured at the end of every dose (in unlimited growth, of the precursor's), among the elements and the incomplete set of compounds, nearly all binary, that were calculated. The face also has to hold over one atom a nm² of each of its foreign elements, even if only in whole ligands, so a solid may be favoured within a window too. Of several, the one that gains most for each of its atoms is named, though another may be more stable. Where the cycles swing, and no solid passes that test in all of them, one that passes it in over half of them is named. Wherever growth passed those tests as self-limited, up to five cycles were also run with the precursor's dose 100 times as long, and likewise with that of any co-reactant with Al or Zn. The precursor's part of a deposit is its metal, and that co-reactant's is all the rest. Unless that part was then under 4.5 atoms a nm², or under 7.5 times the usual growth, whole runs followed with the dose 10 and 100 times as long, and one that swings gives its mean. A rise from one length to the next is steep if each usual dose's length adds over 0.15 atoms a nm², and over a quarter of the usual growth. Growth doesn't count as self-limited where that part passes 45 atoms a nm² (80 for the precursor on a metal, with a co-reactant of Si or B, or with one of Al or Zn where the precursor alone deposits under 0.15) with or after a steep rise, even if it then levels off. Where the hundredfold dose gave under 45, but over 13.5 and over 22.5 times the usual growth, a dose 1,000 times as long was run too, which counts only if its own rise is steep. All those runs start from the clean face, which a longer dose can poison sooner, so a rise can be missed. The amounts are given up to 400 °C, and not for the further runs. All four functionals put every checked deposition from a halide, a carbonyl or RuO4 too far uphill, by about half of its enthalpy's mean size, so a lack of growth, or etching, may be false even where they agree.", "doubt": "Any metal from the precursor by itself grows at this compound face's rates, though it would soon cover the face, so such growth may be false. The precursor's carbon has no sink in the model's main runs, so any that stays shuts the face, and limits the growth by assumption. A lack of deposition by the precursor alone, or a window's upper end, is therefore no sign that it's stable. In the other limit, if its carbon can also become graphite with no barrier, which may be too easy, the precursor alone first goes on depositing at 300 °C in rev-vdW-DF2. Only bare C atoms and chains become graphite, so any other fragments can jam the face, and delay that by over 100 K. RuCl3 (which is assumed to be as volatile as RuI3) leaves as fast as its vapour pressure in the model allows at 400 to 525 °C in rev-vdW-DF2; 350 to 550 °C in r²SCAN+rVV10; 425 to 550 °C in optB88-vdW. That rate is an upper bound, and the pressure can be several powers of ten off, so any etching, onset or end of growth there is unsure. At 50 °C in RPBE the cycles don't settle, but swing, and their mean is given. Such swings need the model's uniform layer, and may not be real. In rev-vdW-DF2 at 175 to 400 °C a dose converts or removes nearly all of the main solid in the one layer within reach, so with a deeper reach it might go on.", "rev-vdW-DF2": {"outcomes": {"50 °C": "no growth of RuSi", "75 °C": "no growth of RuSi, with solid SiO2 favoured", "100 to 125 °C": "self-limited growth, off the film's composition, with solid SiO2 favoured", "150 °C": "self-limited growth, off the film's composition", "175 to 325 °C": "self-limited growth, off the film's composition; a dose converts or removes nearly all of the main solid within reach, so the amounts may depend on that assumed depth", "350 to 475 °C": "unlimited growth, off the film's composition; a dose converts or removes nearly all of the main solid within reach, so the amounts may depend on that assumed depth", "500 to 650 °C": "unlimited growth, off the film's composition"}, "°C": [100, 150, 200, 250, 300, 350, 400], "Ru in a cycle": [1.2, 13, 14, 14, 16, 47, 71], "Si in a cycle": [1.9, 20, 21, 21, 24, 71, 110], "Ru from the precursor alone, with no sink for its carbon": [0, 0, 0.027, 0.028, 0.59, 5.2, 28], "Ru from the precursor alone, if its residues can form solids, and its carbon graphite, with no barrier": [0, 0, 0.027, 0.028, 0.59, 5.2, 28], "atoms a nm² in a cycle with longer doses of [RuCl2(CO)3]2": {"100 °C": {"times as long": [1, 10, 100], "Ru": [1.2, 4.0, 9.9], "Si": [1.9, 6.1, 15]}}, "C left in broken ligands by its first dose": [0, 0, 0, 0, 0, 0, 0], "at_75_°C_where_the_cycles_give_no_growth": {"left_on_each_nm2": {"Si*": 14, "Ru(CO)2*": 2.0, "Ru(CO)3*": 1.2, "CO*": 0.21}, "most_limiting_step": "CO* → CO(g), in the dose and purge of [RuCl2(CO)3]2. Its barrier on the bare face is 1.77 eV. Made ten times faster both ways, it raises the growth a few cycles later from 0.085 to 0.34, the most of 18 tried that pile up no residue. Over the last 20 of 200 more cycles the mean growth is 0.34 with that haste, and 0.085 without."}}, "r²SCAN+rVV10": {"outcomes": {"50 to 75 °C": "no growth of RuSi, with solid SiO2 favoured", "100 to 150 °C": "self-limited growth, off the film's composition, with solid SiO2 favoured", "225 to 375 °C": "self-limited growth, off the film's composition; a dose converts or removes nearly all of the main solid within reach, so the amounts may depend on that assumed depth", "400 to 500 °C": "unlimited growth, off the film's composition; a dose converts or removes nearly all of the main solid within reach, so the amounts may depend on that assumed depth", "525 to 650 °C": "unlimited growth, off the film's composition"}, "°C": [100, 150, 200, 250, 300, 350, 400], "Ru in a cycle": [0.21, 10, 13, 14, 14, 19, 52], "Si in a cycle": [0.31, 15, 19, 21, 22, 28, 78], "Ru from the precursor alone, with no sink for its carbon": [0.0099, 0, 0, 0.018, 0.17, 2.1, 10], "Ru from the precursor alone, if its residues can form solids, and its carbon graphite, with no barrier": [0.0099, 0, 0, 0.018, 0.17, 2.1, 10], "atoms a nm² in a cycle with longer doses of [RuCl2(CO)3]2": {"100 °C": {"times as long": [1, 10, 100], "Ru": [0.21, 2.3, 9.3], "Si": [0.31, 3.4, 14]}, "375 °C": {"times as long": [1, 10, 100], "Ru": [29, 73, 360], "Si": [43, 110, 540]}}, "C left in broken ligands by its first dose": [0, 0, 0, 0, 0, 0, 0], "at_75_°C_where_the_cycles_give_no_growth": {"left_on_each_nm2": {"Si*": 14, "Ru(CO)2*": 1.8, "RuCl(CO)2*": 1.1, "Ru(CO)3*": 0.28}}}, "optB88-vdW": {"outcomes": {"50 to 75 °C": "no growth of RuSi", "100 to 125 °C": "self-limited growth, off the film's composition, with solid SiO2 favoured", "150 °C": "self-limited growth, off the film's composition", "175 to 300 °C": "self-limited growth, off the film's composition; a dose converts or removes nearly all of the main solid within reach, so the amounts may depend on that assumed depth", "325 to 500 °C": "unlimited growth, off the film's composition; a dose converts or removes nearly all of the main solid within reach, so the amounts may depend on that assumed depth", "525 to 650 °C": "unlimited growth, off the film's composition"}, "°C": [100, 150, 200, 250, 300, 350, 400], "Ru in a cycle": [1.6, 14, 14, 15, 23, 50, 70], "Si in a cycle": [2.4, 20, 21, 22, 34, 75, 100], "Ru from the precursor alone, with no sink for its carbon": [0, 0.012, 0.023, 0.029, 0.52, 4.5, 23], "Ru from the precursor alone, if its residues can form solids, and its carbon graphite, with no barrier": [0, 0.012, 0.023, 0.029, 0.52, 4.5, 23], "C left in broken ligands by its first dose": [0, 0, 0, 0, 0, 0, 0], "at_75_°C_where_the_cycles_give_no_growth": {"left_on_each_nm2": {"Si*": 14, "Ru(CO)2*": 2.6, "Ru(CO)3*": 0.69, "CO*": 0.3}, "most_limiting_step": "CO* → CO(g), in the dose and purge of [RuCl2(CO)3]2. Its barrier on the bare face is 1.72 eV. Made ten times faster both ways, it raises the growth a few cycles later from 0.14 to 0.89, the most of 23 tried that pile up no residue. Over the last 20 of 200 more cycles the mean growth is 0.89 with that haste, and 0.14 without."}}, "RPBE": {"outcomes": {"50 to 150 °C": "self-limited growth, off the film's composition", "175 to 325 °C": "self-limited growth, off the film's composition; a dose converts or removes nearly all of the main solid within reach, so the amounts may depend on that assumed depth", "350 to 625 °C": "unlimited growth, off the film's composition; a dose converts or removes nearly all of the main solid within reach, so the amounts may depend on that assumed depth", "650 °C": "unlimited growth, off the film's composition"}, "°C": [100, 150, 200, 250, 300, 350, 400], "Ru in a cycle": [4.8, 11, 13, 13, 16, 30, 35], "Si in a cycle": [7.2, 17, 20, 20, 23, 46, 52], "Ru from the precursor alone, with no sink for its carbon": [0.011, 0.009, 0.057, 0.23, 0.95, 2.7, 8.5], "Ru from the precursor alone, if its residues can form solids, and its carbon graphite, with no barrier": [0.011, 0.009, 0.057, 0.23, 0.95, 2.7, 8.5], "atoms a nm² in a cycle with longer doses of [RuCl2(CO)3]2": {"300 °C": {"times as long": [1, 10, 100], "Ru": [16, 38, 130], "Si": [23, 58, 190]}, "325 °C": {"times as long": [1, 10, 100], "Ru": [20, 45, 190], "Si": [30, 68, 280]}}, "where_the_layer_swings_from_cycle_to_cycle_so_that_the_last_ones'_mean_is_given": "50 °C", "C left in broken ligands by its first dose": [0, 0, 0, 0, 0, 0, 0]}, "rev-vdW-DF2, if every adsorbate crowds every other": {"50 to 650 °C": "no growth of RuSi"}, "rev-vdW-DF2, if a metal atom can join or leave the film with one halogen, as at a kink": {"50 °C": "no growth of RuSi", "75 to 125 °C": "self-limited growth, off the film's composition, with solid SiO2 favoured", "150 to 275 °C": "self-limited growth, off the film's composition; a dose converts or removes nearly all of the main solid within reach, so the amounts may depend on that assumed depth", "300 to 450 °C": "unlimited growth, off the film's composition; a dose converts or removes nearly all of the main solid within reach, so the amounts may depend on that assumed depth", "475 to 650 °C": "unlimited growth, off the film's composition"}}, "one_simulated_cycle": {"about": "Cycle 3 of rev-vdW-DF2's simulation at 225 °C, on each nm². Only the largest amounts are given.", "doses": [{"dose": "[RuCl2(CO)3]2", "gases_given_off_less_taken_up": {"CO(g)": 42, "RuCl2(CO)3(g)": -7.0, "SiCl2(g)": 3.8, "[RuCl2(CO)3]2(g)": -3.4, "SiCl4(g)": 0.11}, "left_after_its_purge": {"SiCl3*": 3.3, "RuCl3*": 3.0, "Cl*": 0.43, "RuCl2*": 0.12}, "change_in_solids": {"RuSi(s)": 16, "Ru2Si3(s)": -3.0, "Ru4Si3(s)": 0.23, "Ru(s)": 0.055}}, {"dose": "SiH4", "gases_given_off_less_taken_up": {"H2(g)": 63, "SiH4(g)": -33, "SiCl2(g)": 3.8, "SiH2Cl2(g)": 2.8, "SiHCl3(g)": 2.1, "SiH3Cl(g)": 0.061, "HCl(g)": 0.011}, "left_after_its_purge": {"Si*": 14}, "change_in_solids": {"RuSi(s)": -16, "Ru2Si3(s)": 9.9, "Ru4Si3(s)": -0.23, "Ru(s)": -0.055}}, {"dose": "H2", "gases_given_off_less_taken_up": {}, "left_after_its_purge": {"Si*": 14}, "change_in_solids": {}}]}, "simulated_window_up_to_400_°C": {"rev-vdW-DF2": "none", "r²SCAN+rVV10": "none", "optB88-vdW": "none", "RPBE": "none", "agreement": "No functional has one.", "rev-vdW-DF2, if every adsorbate crowds every other": "none", "rev-vdW-DF2, if a metal atom can join or leave the film with one halogen, as at a kink": "none", "self-limited growth, without the window's other conditions": {"rev-vdW-DF2": "100 to 325 °C", "r²SCAN+rVV10": "100 to 375 °C", "optB88-vdW": "100 to 300 °C", "RPBE": "50 to 325 °C"}}}